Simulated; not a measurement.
{"formula": "Cd3ZnS4", "space_group": "P-43m", "property": "Seebeck coefficient against doping and temperature", "of": {"carriers": "holes"}, "method": {"name": "Boltzmann equation at a constant relaxation time, on HSE06's bands with spin–orbit coupling, as our own script fitted them to its levels and r²SCAN's", "program": "The DFT code and BoltzTraP2 26.3.1"}, "notes": ["BoltzTraP2 interpolated the bands from 94 k-points that symmetry leaves distinct, and misses further points near the edges by about 1 meV.", "Each mass is that of one parabolic band with as many holes and the same conductivity or Seebeck coefficient.", "While one sign of carrier conducts, the coefficient depends on how the relaxation time changes with energy, and not on its length. The second set of values has scattering in proportion to the density of states, which in doped crystals missed measurements by more, nearly always falling short, and sometimes had the wrong sign.", "Doping only moves the Fermi level in the static crystal's bands, which is crude at 10²¹ per cm³. Phonon drag and polarons are left out, and whether the crystal can be so doped or so heated isn't calculated.", "The remaining notes are on the crystal's structure and ground state.", "The gap in r²SCAN is typically 20 to 30% too narrow, by our tests."], "caution": "Some of these results are doubtful; see the notes after them.", "values": {"net_doping_per_cm3": [1e+18, 1e+19, 1e+20, 1e+21], "seebeck_coefficient_microvolt_per_K": {"300 K": [587, 391, 209, 74], "600 K": [696, 498, 303, 130], "900 K": [752, 553, 357, 172]}, "seebeck_coefficient_with_scattering_by_density_of_states_microvolt_per_K": {"300 K": [507, 312, 142, 50], "600 K": [625, 428, 239, 91], "900 K": [688, 490, 296, 124]}, "conductivity_over_relaxation_time_1e18_per_ohm_m_s": {"300 K": [0.029, 0.29, 2.9, 29], "600 K": [0.029, 0.29, 2.9, 29], "900 K": [0.029, 0.29, 2.9, 29]}, "fermi_level_below_the_valence_band_top_eV": {"300 K": [-0.1, -0.04, 0.03, 0.16], "600 K": [-0.27, -0.15, -0.03, 0.15], "900 K": [-0.47, -0.29, -0.1, 0.12]}, "conductivity_mass_in_electron_masses": {"300 K": [0.98, 0.98, 0.98, 0.96], "600 K": [0.97, 0.97, 0.97, 0.96], "900 K": [0.98, 0.98, 0.98, 0.98]}, "seebeck_mass_in_electron_masses": {"300 K": [2.1, 2.1, 2.2, 2.5], "600 K": [2.4, 2.4, 2.4, 2.5], "900 K": [2.5, 2.5, 2.5, 2.5]}, "highest_power_factor_over_relaxation_time_1e10_W_per_m_K2_s": {"300 K": 17, "600 K": 50, "900 K": 84}, "doping_at_that_power_factor_per_cm3": {"300 K": 5e+20, "600 K": 1e+21, "900 K": 1e+21}, "seebeck_coefficient_at_that_power_factor_microvolt_per_K": {"300 K": 104, "600 K": 130, "900 K": 172}, "gap_of_these_bands_eV": 2.31}, "structure": {"cell": {"a": 5.753}, "sites": [["Cd", "3c", 0, 0.5, 0.5], ["Zn", "1a", 0, 0, 0], ["S", "4e", 0.2365, 0.2365, 0.2365]], "relaxed_in": "r²SCAN", "starting_structure": "a calculated one from the Materials Project"}, "ground_state": {"method": "r²SCAN", "program": "dft", "energy_above_hull_meV_per_atom": 13, "magnetic_order": "none"}, "notes_on_the_results": {"notes": ["The bands are r²SCAN's, corrected by a fit to HSE06's own levels at 35 k-points. Near the edges the fit misses a point that is left out of it by about 3 meV, on average.", "The bands have a gap of 2.31 eV, against a gap of 1.72 eV in r²SCAN with spin–orbit coupling.", "Within 0.3 eV of their top, the valence bands have maxima at Γ (one valley, shared by 2 bands) and at Γ (one valley, 0.06 eV lower).", "The highest power factor is sought among the dopings of 10¹⁷ to 10²¹ per cm³ that give the coefficient the carriers' own sign, and leave the Fermi level within 0.5 eV of the gap. At 600 and 900 K it is still rising at one of those limits."], "on_the_method": {"known_error": "In our only tests with gaps over 1 eV in r²SCAN, on three oxides and TiCoSb, whose gaps reach 2.2 eV, it fell short of all 14 measured coefficients, typically by a third."}}, "run_times": {"this_property": ["r²SCAN+SOC single point with band energies, 3 runs (8 atoms, 54 k-points): from 15 s (bands at 2 k-points) to 28 s (bands at 19 k-points) on 4 vCPUs (AMD EPYC), summing to 60 s.", "r²SCAN+SOC single point with band energies, 2 runs (8 atoms, 54 k-points): 20 s (bands at 46 k-points) and 23 s (bands at 60 k-points) on 16 vCPUs (AMD EPYC).", "Gaussian-process model of a hybrid's correction to the bands, 3 runs: 1 s each on 4 vCPUs (Intel Xeon), summing to 3 s.", "HSE06+SOC single point with band energies, 2 runs (8 atoms, 3×3×3 k-mesh, light settings): 2.1 min (bands at 13 k-points) and 3.7 min (bands at 18 k-points) on 16 vCPUs (AMD EPYC).", "BoltzTraP2, band interpolation and Boltzmann transport (8 atoms, 18 bands, 94 irreducible k-points): 6 s on 4 vCPUs (Intel Xeon).", "BoltzTraP2, band interpolation and search for valleys (8 atoms, 18 bands, 94 irreducible k-points): 2 s on 4 vCPUs (Intel Xeon).", "Together these used 1.8 vCPU-hours."]}}